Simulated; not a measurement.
{"film": "amorphous InGaZnO₄ of low density (4.75 g/cm³)", "defect": "an oxygen vacancy", "series": "Oxygen vacancies in amorphous InGaZnO₄ of low density (4.75 g/cm³), from site to site", "method": "Plane-wave PAW DFT in our DFT code, at the one k-point (¼, ¼, ¼) and at the film's own fixed lattice. r²SCAN found the structures, with the middle of a smooth cutoff at 330 eV in the searches and then at 540 eV. HSE06, DD-PBE0 and HISS are single points at those structures, at 510 eV. DD-PBE0 has 1/ε∞ = 0.337 of exact exchange, by the film's calculated ε∞, and HISS is a double range-separated hybrid. An even number of electrons was relaxed without spin, and then tested for a lower magnetic state in r²SCAN, but in the hybrids only at saddles with a narrow gap. \"HSE06, relaxed\" is no single point, but has each structure converged again in HSE06. At each charge DFT relaxed starting structures about the site, and for a full shell that stayed there a learned potential proposed more. The lowest form at the site was taken, which needn't be the lowest in the cell. Where hops were searched, it then settled, step by step, into any lower minimum that it reaches with its electrons kept, either over less than 0.2 eV or, if that minimum is no hop away, by a way no higher than its lowest hop. Values are for the settled form unless they say otherwise. A vacancy lies at that O site of the perfect film which is left over when all O are matched to those by the least movement, so it can move while trapped electrons stay on some of the same metals. An ionised one often settles at another site, and its main level then includes that move. Annealing, which wasn't done, would let an ionised one find lower sites and the glass close up further about it, and so raise its levels. A formation energy has the Fermi level at the conduction edge, counts O from ½O₂ and H from ½H₂ at rest, and has Kumagai and Oba's correction for a charge's images. A level (q/q′) is the Fermi level at which those charges tie. Levels are counted from the same method's conduction edge in the perfect cell, with its atoms at rest, so a negative one is in the gap and a positive one in the band. That edge is at Γ, from a 2×2×2 mesh. Electrons that spread over more than a quarter of the atoms are the band's, and give no value. Atoms' shares and charges, lengths and harmonic wavenumbers are r²SCAN's. A free energy adds the ideal gas and three modes for each atom that comes or goes, and no other change in the film's vibrations or edges. To see whether the glass itself had relaxed, each full shell's form was undone, with any missing O put back in the best of up to 25 holes. A form one hop away wasn't, and may include such a gain. It's the end of one of the lowest few hops, and others may end lower. In, Ga and Zn count as bonded to O within 2.65, 2.35 and 2.5 Å, and to H within 2.45, 2.2 and 2.25. A bond to O is broken or made if it passes that by 0.15 Å on both sides. Coordinates are in Å from the O, the vacant site, the H or the middle of two H.", "film's_making": "The film is modelled by 8 cubic, periodic and stoichiometric cells of 168 atoms, with no surface and no hydrogen of their own. A learned potential cooled each from a melt, at 10 K/ps from 1,900 to 700 K, in a swollen box that it then released, which left it less dense, with wider voids. r²SCAN relaxed the cells to zero pressure, though a cube keeps a shear stress of about 1 GPa, and aged them: it put a vacancy (neutral, and +2) or a proton at each O, or a hydride beside each metal atom, relaxed, undid that and relaxed again, and kept any form that was over 0.04 eV lower with no O–O or metal–metal bond. A wider search can still find lower ones. A sputtered or ALD film isn't made so, and its structure may differ.", "known_errors": "At 34 sites r²SCAN's search was repeated with twice the effort and another seed. Of their 60 forms, 49 kept their energy within 0.05 eV. Seven came out lower, by up to 0.4 eV (about 30% of r²SCAN's gap), and four higher, by up to 0.75. Forms in five compositions were relaxed again in cells eight times as large, in r²SCAN at the lower cutoff and with no new search. Some bare vacancies then gave their electrons to the band, and fell by 0.4 to 1.5 eV (30% of r²SCAN's gap or more), so the small cell can hold forms that a film wouldn't. They were all three neutral ones whose filled level lay within 0.3 eV of the conduction edge, three of 13 from there to 0.7, and seven of nine at +1 within 0.6, but none of 13 deeper forms. With electrons kept at the defect, 39 levels moved by 0.05 eV (root mean square; 4% of that gap), and 81 formation energies by 0.06, but 20 others, in which more than five atoms move over 0.5 Å, by 0.18 (15%). At the same structures, 16 r²SCAN levels differed in VASP by 0.04 eV, and 40 formation energies by 0.07 (root mean squares; 3 and 5% of the gap). From each method's conduction edge, 29 levels lay on average 0.57 eV higher in r²SCAN than in the RPA with G₀W₀'s edge, and 0.40 higher in HSE06 (19 and 14% of G₀W₀'s gap). DD-PBE0's and HISS's differed from the RPA's by 2 and 5% of it (root mean squares), though their gaps are 17% wider. Where the ionised vacancy barely stays at its site, how far it settles depends on the search. ", "lab_check": "We found no measured thermodynamic level or formation energy of this defect in an amorphous film, so those and their trends with composition are unchecked. In crystalline ZnO, each method makes the vacancy deep, with no stable +1 charge, as is observed. Its filled level's depth there was 32% (1.0 eV) less than its absorption peak's energy in HSE06, which misses our bar of 0.8 eV, and 9 to 11% less in DD-PBE0 and HISS. With no bar set, 53 neutral vacancies' filled levels in amorphous InGaZnO₄ were compared with the mean optical depths of states in two sorts of transistor, which were put down to vacancies only by comparison with DFT. On average HSE06's were 17 and 31% too shallow, DD-PBE0's 36 and 13% too deep, and HISS's within 15%. HSE06's gap of amorphous InGaZnO₄ is 21% under measured ones, and DD-PBE0's and HISS's are 8 to 9% over.", "cell": {"atoms": "In24 Ga24 Zn24 O96", "side_Å": 13.65, "film's_density_g/cm³": 4.75}, "site": "cell 3, site 119 (InZn3), an O that was chosen at random, apart from its cell's others", "that_O_in_the_perfect_film": {"its_metals_(and_how_many_O_each_has)": "Zn at 1.95 Å (4 O), Zn at 2.00 Å (4 O), Zn at 2.05 Å (4 O), In at 2.06 Å (6 O)", "Bader_charge_e": -1.29, "electron's_potential_energy_over_the_mean_at_O_eV": 0.25, "atoms_within_3.5_Å_xyz": "O 0.00 0.00 0.00; Zn -1.31 0.97 1.07; Zn -0.14 1.16 -1.63; Zn 1.91 0.65 0.35; In 0.53 -1.97 -0.30; O 1.77 1.38 -1.39; O -0.22 1.09 2.64; O -1.40 2.39 -0.76; O 0.83 -2.03 1.99; O 0.86 -1.39 -2.54; O -1.62 -2.55 0.47; O 2.63 -1.54 -0.50; Zn 1.12 -0.29 3.02; O -3.15 0.65 0.58; O 2.76 0.42 1.97"}, "cell's_gap_eV": {"r²SCAN": 1.5, "HSE06": 2.6, "DD-PBE0": 4.14, "HISS": 3.46, "HSE06, relaxed": 2.64}, "calculated_static_permittivity_in_the_correction": 8.0, "charges": [{"charge": "+2", "starting_structures": "27", "film's_change": {"furthest_move": "O by 1.32 Å", "move_over_0.5_Å": "4 O and 1 Zn", "bonds_broken": "2 In–O and 1 Zn–O", "bonds_made": "3 In–O, 1 Ga–O and 3 Zn–O"}, "atoms_within_3.5_Å_xyz": "O 1.33 0.43 -0.63; In 0.78 -1.83 -0.32; Zn -0.03 1.21 -1.63; Zn -1.40 1.41 1.11; O -0.12 1.12 2.41; O 0.98 -1.79 1.78; O -1.33 2.34 -0.73; O -1.55 -2.28 0.43; O 0.74 -1.41 -2.51; Zn 1.43 -0.13 2.77; Zn 2.91 1.25 0.20; O -3.13 0.77 0.59; Zn -0.93 -2.23 2.24", "formation_energy_eV": {"r²SCAN": 3.27, "HSE06": 3.57, "DD-PBE0": 5.02, "HISS": 4.71, "HSE06, relaxed": 3.64}, "of_which_the_images'_correction_in_r²SCAN_eV": 0.5, "a_lower_form_one_hop_away": {"hop": "the vacancy moves", "barrier_in_r²SCAN_eV": 0.34, "formation_energy_eV": {"r²SCAN": 3.18, "HSE06": 3.43, "DD-PBE0": 4.86, "HISS": 4.54, "HSE06, relaxed": 3.48}}}, {"charge": "+1", "starting_structures": "5, of which 4 gave electrons to the conduction band", "trapped_electrons": {"of_the_highest_filled_level": "In with 5 O has 27% (and gains 0.44 e), Zn with 3 O has 6% (and gains 0.10 e)", "closest_of_those_metals": "In–Zn at 3.62 Å, against 3.46 in the perfect film"}, "film's_change": {"furthest_move": "O by 1.45 Å", "move_over_0.5_Å": "3 O, 2 Zn and 1 In", "bonds_broken": "1 In–O and 1 Zn–O", "bonds_made": "2 In–O and 1 Zn–O"}, "trapped_electrons'_Kohn–Sham_level_eV": {"r²SCAN": -0.56, "HSE06": -1.0, "DD-PBE0": -2.21, "HISS": -1.39, "HSE06, relaxed": -1.25}, "formation_energy_eV": {"r²SCAN": 3.85, "HSE06": 4.07, "DD-PBE0": 4.92, "HISS": 4.93, "HSE06, relaxed": 4.1}, "of_which_the_images'_correction_in_r²SCAN_eV": 0.17}, {"charge": "0", "starting_structures": "35, of which 9 gave electrons to the conduction band", "trapped_electrons": {"of_the_highest_filled_level": "In with 4 O has 23% (and gains 0.75 e), Zn with 3 O has 17% (and gains 0.38 e)", "closest_of_those_metals": "In–Zn at 2.68 Å, against 3.46 in the perfect film"}, "film's_change": {"furthest_move": "O by 1.48 Å", "move_over_0.5_Å": "4 O, 1 Zn and 2 In", "bonds_broken": "1 In–O and 1 Zn–O", "bonds_made": "2 In–O and 1 Zn–O"}, "atoms_within_3.5_Å_xyz": "Zn -0.19 0.91 -1.29; In 0.36 -1.52 -0.33; Zn -1.42 1.32 1.16; O 1.68 1.24 -1.53; O -0.15 1.19 2.51; O 0.83 -1.87 1.89; O -1.35 2.37 -0.59; Zn 2.97 0.45 -0.21; O -1.66 -2.47 0.55; Zn 1.28 -0.14 2.79; O 2.57 -1.47 -0.86; O -3.17 0.73 0.65; O -0.85 0.92 -3.13; O 2.91 0.44 1.68", "trapped_electrons'_Kohn–Sham_level_eV": {"r²SCAN": -0.92, "HSE06": -1.55, "DD-PBE0": -2.84, "HISS": -2.05, "HSE06, relaxed": -1.61}, "formation_energy_eV": {"r²SCAN": 3.29, "HSE06": 3.24, "DD-PBE0": 3.44, "HISS": 3.72, "HSE06, relaxed": 3.22}}], "level_(+2/0)_from_the_conduction_edge_eV": {"r²SCAN": 0.01, "HSE06": -0.17, "DD-PBE0": -0.79, "HISS": -0.49, "HSE06, relaxed": -0.21}, "that_level_with_the_lower_forms_one_hop_away_eV": {"r²SCAN": 0.06, "HSE06": -0.1, "DD-PBE0": -0.71, "HISS": -0.41, "HSE06, relaxed": -0.13}, "stable_charge_at_the_conduction_edge,_before_any_hop": {"r²SCAN": "+2", "HSE06": "0", "DD-PBE0": "0", "HISS": "0", "HSE06, relaxed": "0"}, "those_methods_agree_on_it": false, "levels_with_every_charge_at_the_chosen_site_eV": {"(+2/+1)": {"r²SCAN": 0.59, "HSE06": 0.5, "DD-PBE0": -0.1, "HISS": 0.23, "HSE06, relaxed": 0.46}, "(+1/0)": {"r²SCAN": -0.56, "HSE06": -0.83, "DD-PBE0": -1.48, "HISS": -1.21, "HSE06, relaxed": -0.87}}, "correlation_energy_U_there,_the_second_electron's_level_less_the_first's_eV": {"r²SCAN": -1.15, "HSE06": -1.33, "DD-PBE0": -1.38, "HISS": -1.44, "HSE06, relaxed": -1.33}, "notes": ["At charge +1, in r²SCAN, the highest filled level lies over the conduction edge or within 0.6 eV of it, so in a larger cell the band may take its electrons.", "At charge 0, the film doesn't go back once the defect is undone, but in r²SCAN stays 0.17 eV over where it began."], "note_on_the_runs": "A run of rough relaxations has up to four, with the time of all and the steps of the longest.", "run_times": ["rough r²SCAN relaxations of a search, in our DFT code, 34 runs (167 to 168 atoms): 65 to 856 s each on 8 vCPUs (AMD EPYC, Intel Xeon).", "relaxations with a learned potential, and not DFT, 2 runs (167 atoms): 3 to 5 s each on one shared H100.", "r²SCAN relaxation and single point, in our DFT code, 5 runs (167 to 168 atoms): 207 to 412 s each on 8 vCPUs (AMD EPYC).", "single points in HSE06, DD-PBE0, HISS, with the search for lower states, in our DFT code, 3 runs (167 to 168 atoms): 40 to 89 s each on one H200.", "HSE06 relaxation and single point, in our DFT code, 4 runs (167 to 168 atoms): 22 to 50 s each on one H200.", "rough r²SCAN relaxations of a search, in our DFT code, 2 runs (167 atoms): 320 to 494 s each on 4 vCPUs (AMD EPYC, Intel Xeon).", "single points in HSE06, DD-PBE0, HISS, with the search for lower states, in our DFT code (167 atoms): 57 s on one H100.", "the molecule O₂ in each method, in our DFT code (2 atoms): 75 s on one H200.", "r²SCAN force constants by finite differences, in our DFT code (168 atoms): 302 s on 8 vCPUs (AMD EPYC).", "single points in r²SCAN, HSE06, DD-PBE0, HISS, with the search for lower states, in our DFT code (168 atoms): 146 s on one H200.", "single points in HSE06, with the search for lower states, in our DFT code (168 atoms): 39 s on one H200."]}